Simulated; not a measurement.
{"formula": "Ce3Si2S8Cl", "space_group": "C2/c", "property": "a calculation that gave no result", "of": {"calculation": "an absorption spectrum", "settings": {"gap": "HSE06", "wavelength": 589, "thickness": 500}}, "method": {"name": "an absorption spectrum, for the crystal as relaxed in r²SCAN", "program": "dft"}, "notes": ["The remaining notes are on the crystal's structure and ground state.", "r²SCAN leaves the 4f electron of trivalent Ce at the Fermi level, which can make an insulator a metal. A partly filled 4f shell has several states in r²SCAN, and a calculation can end in one that is up to 0.1 eV per atom above the lowest.", "r²SCAN can choose the wrong magnetic order, or give one to a crystal that really has none."], "caution": "The crystal's structure or ground state is in some doubt; see the notes after the results.", "structure": {"cell": {"a": 15.672, "b": 7.73, "c": 11.06, "beta": 96.5}, "sites": [["Ce", "4e", 0, 0.1177, 0.25], ["Ce", "8f", 0.1931, 0.3786, 0.6869], ["Si", "8f", 0.1606, 0.0309, 0.0312], ["S", "8f", 0.0656, 0.1555, 0.5549], ["S", "8f", 0.1465, 0.2487, 0.1419], ["S", "8f", 0.1485, 0.0884, 0.8431], ["S", "8f", 0.2155, 0.4264, 0.4155], ["Cl", "4e", 0, 0.4955, 0.25]], "relaxed_in": "r²SCAN", "starting_structure": "a measured one from the Crystallography Open Database"}, "ground_state": {"method": "r²SCAN", "program": "dft", "energy_above_hull_meV_per_atom": 0, "magnetic_order": "antiferromagnetic", "kind_of_order_is_decided_in_this_method": false}, "notes_on_the_results": {"notes": ["The electrons settled in another state when the spectrum was calculated.", "The remaining notes are on the crystal's structure and ground state.", "The magnetic order is undecided, since the lowest states are too close to rank with confidence.", "Beside the open 4f shell of trivalent Ce, the gap in r²SCAN usually opens at the 4f levels, and one of this size was typically a third of HSE06's in our tests."]}, "run_times": {"this_calculation": ["r²SCAN single point with independent-particle optics, with its SCF unconverged, 2 runs (28 atoms, 60 k-points, 194 empty bands, spin-polarised): 13 to 23 min each on 16 vCPUs (AMD EPYC).", "r²SCAN single point with independent-particle optics (28 atoms, 60 k-points, 194 empty bands, spin-polarised): 41 min on 32 vCPUs (AMD EPYC).", "Together these used 31 vCPU-hours."]}}